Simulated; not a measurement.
{"formula": "Ca3Ni2Si4", "space_group": "C2/m", "property": "plasma frequency and Fermi velocity", "method": {"name": "r²SCAN", "program": "The DFT code and BoltzTraP2 26.3.1", "known_error": "In our tests on 28 metals, its plasma frequencies missed the measured ones by 13% in the median and were mostly too high, most of all in the magnets Fe and FeSn, at 1.7 and 2.6 times the measured."}, "notes": ["BoltzTraP2 interpolated the bands from 913 irreducible k-points. The sums over the Fermi surface are at 300 K, without spin–orbit coupling. The plasma frequency is Drude's, unscreened. All electrons are taken to have one mean free path λ, which isn't calculated. Correlations that make electrons heavier are left out."], "values": {"plasma_frequency_eV": 3.91, "rms_fermi_velocity_1e5_m_per_s": 5.87, "resistivity_times_mean_free_path_1e-16_ohm_m2": 20.5, "lowest_plasma_frequency_eV": 1.33, "highest_plasma_frequency_eV": 5.4, "resistivity_times_mean_free_path_along_best_axis_1e-16_ohm_m2": 11.4, "resistivity_times_mean_free_path_along_worst_axis_1e-16_ohm_m2": 104}, "structure": {"cell": {"a": 11.294, "b": 3.812, "c": 8.288, "beta": 96.18}, "sites": [["Ca", "2a", 0, 0, 0], ["Ca", "4i", 0.333, 0, 0.3371], ["Ni", "4i", 0.3902, 0, 0.7229], ["Si", "4i", 0.0557, 0, 0.3846], ["Si", "4i", 0.2831, 0, 0.9342]], "relaxed_in": "r²SCAN", "starting_structure": "a calculated one from the Alexandria database"}, "ground_state": {"method": "r²SCAN", "program": "dft", "energy_above_hull_meV_per_atom": 43, "magnetic_order": "none"}, "notes_on_the_results": {"notes": ["The plasma frequency is 5.40 eV along b, 3.88 at 18° from [10−1] and 1.33 along [101], with a root mean square of 3.91. On their own k-mesh, these sums have 0.33 states per eV and atom at the Fermi level.", "The resistivity times λ is 11.4 × 10⁻¹⁶ Ω m² along b, 20.5 at 19° from [10−1] and 104 at 2° from [101], with a harmonic mean of 20.5."]}, "run_times": {"this_property": ["r²SCAN single point with band energies, 5 runs (9 atoms, 240 k-points): from 10 s (bands at 320 k-points) to 21 s (bands at 913 k-points) on 16 vCPUs (AMD EPYC), summing to 71 s.", "BoltzTraP2, band interpolation and Boltzmann transport, 3 runs (9 atoms, 5 bands): from 4 s (124 irreducible k-points) to 6 s (913 irreducible k-points) on 4 vCPUs (Intel Xeon), summing to 14 s.", "Together these used 20 vCPU-minutes."]}}